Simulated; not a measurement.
{"formula": "Am3O3S", "space_group": "R-3", "property": "Bader charges", "method": {"name": "r²SCAN, with Bader's analysis of the density", "program": "our DFT code", "known_error": "In our tests on over 100 crystals, our DFT code's and VASP's mean charges of an element differed by 0.01 e in the median, and by about 0.3 e at most, in perchlorates, where our DFT code's match a calculation with all the electrons."}, "notes": ["A Bader charge is not an oxidation state: in a salt it's usually smaller, and in an alloy it also counts how the atoms share the space.", "Our own script averages the atoms' charges, and gives any maximum of the density on a bond between two like atoms of a non-metal or metalloid to those atoms.", "Electrons between the atoms, as in an electride, count as an atom's unless the density has a maximum there.", "The values leave out spin–orbit coupling.", "The remaining notes are on the crystal's structure and ground state.", "Nearly all the compounds of Am from which the hull is built are copies of like elements' compounds, so a missing competing phase is likelier than usual.", "A partly filled 5f shell has several states in r²SCAN, and a calculation can end in one that is up to 0.1 eV per atom above the lowest, with another gap and another ranking of the magnetic orders. In our tests, r²SCAN's volumes for metals with moments on americium ran from 4 to 15% too large. In our tests against measurement, r²SCAN bound trivalent americium too weakly, by about 0.8 eV for each Am atom, and tetravalent by 0.4. So it can make americium divalent where it really isn't.", "The ground state's moments on americium are the spins alone, without the orbital moments that spin–orbit coupling brings. In trivalent americium, the usual kind, the orbital moment cancels the spin, so americium may really have no moment.", "DFT can miss strong correlation in the 5f bands of americium, so the real states at the Fermi level may be quite different.", "Without a U, r²SCAN can turn an insulating oxide or halide with moments into a metal.", "r²SCAN can give a metal moments that are too large, or that the real one lacks, and can choose the wrong order."], "caution": "The crystal's structure or ground state is in some doubt; see the notes after the results.", "values": {"mean_charges_e": {"Am": 1.79, "O": -1.34, "S": -1.35}, "mean_basin_volumes_Å3": {"Am": 22.1, "O": 14.0, "S": 28.0}}, "structure": {"cell": {"a": 6.793, "c": 20.465}, "sites": [["Am", "18f", 0.0113, 0.3312, 0.2381], ["O", "18f", 0.0042, 0.3255, 0.1231], ["S", "6c", 0, 0, 0.3332]], "relaxed_in": "r²SCAN", "starting_structure": "a guess, made by putting other elements into another crystal's structure, with its cell estimated from like compounds, by learned potentials and a fit to DFT's volumes"}, "ground_state": {"method": "r²SCAN", "program": "our DFT code", "energy_above_hull_meV_per_atom": 39, "magnetic_order": "ferromagnetic"}, "notes_on_the_results": {"notes": ["The remaining notes are on the crystal's structure and ground state.", "Spin–orbit coupling takes the ground state's density of states at the Fermi level from 0.85 to 1.19 per eV per atom. So large a change may come from a sharp peak, and is then unreliable."]}, "run_times": {"this_property": ["Our DFT code, r²SCAN single point with Bader charges (14 atoms, 8×8×8 k-mesh, spin-polarised): 2.4 min on 16 vCPUs (Intel Xeon)."]}}